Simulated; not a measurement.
{"formula": "GeSb4Te7", "space_group": "P-3m1", "property": "spin–orbit splittings at the band edges", "method": {"name": "r²SCAN with spin–orbit coupling", "program": "dft", "known_error": "In our tests on 11 semiconductors with no atom heavier than tellurium, r²SCAN's split-off energies were typically 5% under the measured ones (in Carrier and Wei, arXiv:cond-mat/0403409), while its gaps are usually too narrow, and its spin splittings have had only one test against measurement (Sakano et al., arXiv:1205.3005)."}, "notes": ["The bands, and so the gap, were made self-consistent with spin–orbit coupling, with no atom moved.", "The remaining notes are on the crystal's structure and ground state.", "Without spin–orbit coupling, a narrow gap in r²SCAN+rVV10 of a compound of Sb, Te, Hg or Tl can be too wide as well as too narrow.", "With spin–orbit coupling a gap in r²SCAN+rVV10 is usually too narrow, so it needn't be nearer the real one than the gap without."], "structure": {"cell": {"a": 4.269, "c": 24.073}, "sites": [["Ge", "1a", 0, 0, 0], ["Sb", "2d", "1/3", "2/3", 0.1527], ["Sb", "2d", "1/3", "2/3", 0.4176], ["Te", "1b", 0, 0, 0.5], ["Te", "2c", 0, 0, 0.2233], ["Te", "2d", "1/3", "2/3", 0.6532], ["Te", "2d", "1/3", "2/3", 0.9306]], "relaxed_in": "r²SCAN+rVV10", "starting_structure": "a calculated one from the Materials Project"}, "values": {"r²SCAN_gap_without_the_coupling_eV": 0.32, "r²SCAN_gap_with_the_coupling_eV": 0.0}, "measured": ["Measured on GeSb4Te7 (amorphous): optical gap 0.5 eV (film, optical transmission)."], "ground_state": {"method": "r²SCAN+rVV10", "program": "dft", "energy_above_hull_meV_per_atom": 2, "magnetic_order": "none"}, "notes_on_the_results": {"notes": ["With the coupling any gap is under 0.05 eV in this functional, so there are no band edges to tell of.", "HSE06 with the coupling keeps a gap, of 0.09 eV."]}, "run_times": {"this_property": ["r²SCAN single point, 2 runs (12 atoms): 15 s (144 k-points) and 16 s (27 k-points) on 4 vCPUs.", "r²SCAN single point with band energies, 2 runs (12 atoms, 144 k-points): 14 s (bands at 72 k-points) and 29 s (bands at 38 k-points) on 16 vCPUs.", "r²SCAN single point with band energies, 3 runs (12 atoms, 144 k-points): from 23 s (bands at 12 k-points) to 48 s (bands at 15 k-points) on 4 vCPUs, summing to 1.9 min.", "r²SCAN+SOC single point with band energies (12 atoms, 98 k-points, with a search for the band edges): 4.6 min on 16 vCPUs (AMD EPYC).", "Together these used 95 vCPU-minutes."]}}